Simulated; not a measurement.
{"formula": "HgAl2Se4", "space_group": "I-4", "property": "point defect", "of": {"defect": "Si on Al's site", "site": ["Al", "2c", 0, 0.5, 0.25]}, "method": {"name": "DD-RSH-CAM supercell at one k-point, with the atoms held where r²SCAN left them after a search in PBEsol, and corrected for its size", "program": "VASP 6.6.1, with our DFT code for the band gap and the permittivities, and pydefect 0.10.1 for the correction", "known_error": "Seventeen donors' levels were 0.19 eV from measured ones on average, but the six deeper than 0.1 eV were 0.4 off and the worst 1.7."}, "notes": ["Charges from +1 to −1 were calculated, in a supercell of 56 atoms whose images lie 11.6 Å apart. There, at one mean-value k-point, away from Γ, VASP relaxed twelve defect structures with PBEsol, and then, with r²SCAN, the best at each charge that the defect held. A relaxation stops, often at its first step in the second functional, once it is predicted to gain under 4 meV more in the first or 8 meV in the second, and that gain is counted. One that runs out of steps may have up to 50 meV left. The size correction (after Kumagai and Oba) uses a static permittivity of 10.0 to 11.5 by axis. Of two sites it is on the one that is lowest at a charge of +1, by 0.00 eV in PBEsol. Its other charges were started only there, and on another site its levels may differ.", "Only the nearest neighbours are listed, so longer bonds may be left out.", "A shallow level's depth isn't the hybrid's own, since the model takes its mass and permittivity from the study in r²SCAN.", "The remaining notes are on the crystal's structure and ground state.", "The gap in r²SCAN is typically 20 to 30% too narrow, by our tests.", "With spin–orbit coupling a gap in r²SCAN is usually too narrow, so it needn't be nearer the real one than the gap without."], "caution": "The crystal's structure or ground state is in some doubt; see the notes after the results.", "values": {"host_band_gap_eV": 2.9, "stable_charges": [1, 0], "transition_levels": [{"charges": "+1/0", "above_valence_band_eV": 2.88, "below_conduction_band_eV": 0.02, "kind": "shallow donor"}]}, "structure": {"cell": {"a": 5.811, "c": 10.819}, "sites": [["Hg", "2a", 0, 0, 0], ["Al", "2b", 0, 0, 0.5], ["Al", "2c", 0, 0.5, 0.25], ["Se", "8g", 0.2279, 0.2307, 0.6377]], "relaxed_in": "r²SCAN", "starting_structure": "a measured one from the Crystallography Open Database"}, "ground_state": {"method": "r²SCAN", "program": "our DFT code", "energy_above_hull_meV_per_atom": 0, "magnetic_order": "none"}, "notes_on_the_results": {"notes": ["VASP then ran DD-RSH-CAM on three of the defect's structures and on the perfect cell, with the atoms held. Those are the states that were stable in r²SCAN or might become so, and the hybrid hasn't tested any other charge. The valence-band top is the perfect cell's highest level, moved by r²SCAN's step from its k-point to the true top, and the gap of 2.9 eV is DD-RSH-CAM's by our DFT code. These values leave out spin–orbit coupling, which narrows the ground state's gap by 0.12 eV. DD-RSH-CAM's share of exact exchange falls from 100% at short range to 16% at long range, which is the inverse of the crystal's electronic permittivity, and is half way between at 0.4 Å.", "As the Fermi level rises through the gap, the defect's charge goes from +1 to 0. (+1/0) is shallow: no deeper state of its electron was found, and a hydrogen-like model with a calculated band mass of 0.21 free-electron masses binds it by roughly 0.024 eV. No negative state was found to be stable in the gap (though the crossing (+1/−1) lies only 0.18 eV inside the conduction band).", "Counting from the valence-band top, the study from r²SCAN's energies, in HSE06's gap of 2.4 eV, has (+1/0) shallow, about 0.024 eV from the conduction-band bottom by a hydrogen-like model.", "At a charge of +1, it has 4 Se at 2.30 Å, where Al had 4 Se at 2.40 Å.", "In DD-RSH-CAM some of the charge is in a band at a charge of 0, so that state is left out.", "These further numbers aren't settled. A state at a charge of 0 isn't counted, since some of the charge is in a band. If it is counted, then by DD-RSH-CAM's own states, at +1, 0 and −1, (+1/0) lies 0.23 eV inside the conduction band. The energy of so spread an electron depends on the cell. At its one k-point, the perfect crystal's lowest empty level lies 0.71 eV above the conduction-band bottom, and the electron gains up to 0.25 eV by exchange with itself.", "The remaining notes are on the crystal's structure and ground state.", "Learned potentials relaxed some other structures of this formula and put them higher, and DFT didn't calculate them, so one may still be lower."]}, "run_times": {"this_property": ["Our DFT code, r²SCAN DFPT permittivity and Born charges with their ground state (7 atoms, 75 k-points, 7×7×7 k-mesh for the density and further k-points of its own for the field's response): 35 s on 16 vCPUs (AMD EPYC).", "Our DFT code, RPA@r²SCAN dielectric matrix at one q-point with its ground state (7 atoms, 4 k-points, 762 empty bands, 150 eV screening cutoff): 10 s on 16 vCPUs (Intel Xeon).", "Our DFT code, DD-RSH-CAM single point (7 atoms, 4×4×4 k-mesh): 27 s on 16 vCPUs (Intel Xeon).", "Our DFT code, DD-RSH-CAM's screened stand-in single point with band energies (7 atoms, 4×4×4 k-mesh, bands at 1 k-point): 48 s on 16 vCPUs (Intel Xeon).", "Our DFT code, r²SCAN single point (7 atoms, 4×4×4 k-mesh): 8 s on 4 vCPUs (Intel Xeon).", "Our DFT code, HSE06 single point with band energies (7 atoms, 4×4×4 k-mesh, bands at 1 k-point): 36 s on 16 vCPUs (Intel Xeon).", "Our DFT code, r²SCAN single point with band energies (7 atoms, 5×5×5 k-mesh, bands at 4 k-points): 9 s on 4 vCPUs (Intel Xeon).", "Our DFT code, r²SCAN DFPT Γ-point phonons, permittivity and Born charges with their ground state (7 atoms, 75 k-points, 7×7×7 k-mesh for the density and further k-points of its own for the field's response): 49 s on 16 vCPUs (AMD EPYC).", "pydefect, finite-size charge corrections, 16 runs: 2 to 3 s each on 4 vCPUs, summing to 34 s.", "Its runs, timed or not, include those on the perfect crystal, and the semilocal search for the defect's structures."]}}